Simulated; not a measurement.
{"material": "amorphous Sn₄₁In₃₉Zn₂₀ oxide", "family": "amorphous oxide semiconductors", "design": {"base": "Sn", "second": "Zn", "second_percent": 20, "third": "In", "third_percent": 39, "fourth": null, "fourth_percent": 0}, "nominal_atomic_percent": {"In": 14.97, "O": 61.61, "Sn": 15.74, "Zn": 7.68}, "method": "One cell of this glass, which learned potentials quenched from the melt and DFT then relaxed. One cell's values scatter about the glass's. Springs kept the hot anions from pairing. So fast a quench leaves more disorder than a real glass has, and the composition may really crystallise or unmix. VASP then calculated the cells in r²SCAN+rVV10 at one k-point, without spin. A cell counts as relaxed if no force is over 0.15 eV/Å. A learned potential proposes how the ions follow a strain or a field, and directions in which it slides are pinned. That can leave one cell's modulus a fifth too high. The moduli are Voigt's averages, an upper bound. Neighbours are counted within 1.32 times the cation's usual distance to its three nearest anions, and their means are over the cations. The mean bond length averages each kind of bond's median. The formation energy is from the elements' crystals and molecules, whose runs had their own cutoff and k-meshes, with no correction. The electrons' responses are plain r²SCAN's. ε∞ is from our DFT code, by perturbation theory on a 3×3×3 mesh, with the cells as VASP had relaxed them. The ions' part of κ is VASP's, with Born charges from a finite field at one k-point. The spectrum is VASP's, of independent electrons on a 3×3×3 mesh, with the empty bands raised by HSE06's shift. Tauc's line is fitted where α is 30,000 to 200,000 per cm, and no gap is given where it ends well below the cells' lowest transitions. The index is at 633 nm, from our DFT code's ε∞, with that spectrum's dispersion.", "check_against_measurements": {"summary": "Against measurements on dense films and bulk glasses of oxides and oxynitrides, this method's mean error, and its root-mean-square error in a change, were: density 1% low and 5% (45 cases); Young's modulus 18% low and 21% (29 cases); index 1% high and 3% (34 cases); dielectric constant κ 3% low and 37% (76 cases); Tauc gap 13% low and 23% (31 cases, and 1 with no value). Over amorphous materials of all sorts, they were 1% high and 2% for 50 bond lengths, and 1% high and 13% for 53 coordination numbers. No formation energy or thermal conductivity was compared. Those cases had ε∞ from VASP's finite field at one k-point, so the index and κ with our DFT code's ε∞ haven't been compared with measurements.", "properties": {"density": {"bar": "met", "least_change_taken_as_resolved": "12%"}, "Young's modulus": {"bar": "missed, with an error in a change of 21% (23% among films), against a bar of 11% and 64% for predicting no change", "least_change_taken_as_resolved": "26%"}, "refractive index": {"bar": "missed, with an error in a change of 4.1% among films, against a bar of 3.5% and 19% for predicting no change", "least_change_taken_as_resolved": "7%"}, "dielectric constant κ": {"bar": "missed, with an error in a change of 37% (45% among films), against a bar of 15% and 90% for predicting no change", "least_change_taken_as_resolved": "57%"}, "mean bond length": {"bar": "missed, with an error in a change of 2.7% among films, against a bar of 2% and 22% for predicting no change", "least_change_taken_as_resolved": "4%"}, "mean coordination number": {"bar": "missed, with an error in a change of 13% (15% among films), against a bar of 10% and 69% for predicting no change", "least_change_taken_as_resolved": "17%"}}}, "atoms_in_the_cell": {"In": 14, "O": 61, "Sn": 16, "Zn": 8}, "density_g_per_cm3": 6.541, "youngs_modulus_gpa": 104.583, "mean_coordination": 5.579, "mean_bond_length_angstrom": 2.092, "formation_energy_ev_per_atom": -1.751, "static_dielectric_constant": 18.708, "refractive_index": 2.151, "bulk_modulus_gpa": 121.578, "shear_modulus_gpa": 38.545, "electronic_dielectric_constant": 4.365, "hse06_gap_between_levels_at_gamma_ev": 1.731, "failures": [], "structure_from_the_learned_potential": {"cubic_cell_side_angstrom": 10.85, "positions_angstrom": {"In": [[1.948, 3.738, 9.457], [7.126, 2.245, 5.21], [4.609, 1.028, 9.872], [6.053, 8.094, 3.241], [0.914, 6.402, 7.214], [7.763, 5.464, 2.962], [7.634, 3.036, 10.778], [2.239, 3.533, 4.398], [9.275, 8.777, 1.812], [5.487, 5.029, 5.355], [8.625, 6.08, 10.529], [10.759, 3.995, 1.496], [7.141, 0.01, 1.311], [6.61, 8.568, 9.567]], "O": [[0.314, 10.379, 9.993], [2.311, 7.318, 3.756], [9.118, 2.578, 4.319], [3.851, 4.328, 3.353], [8.394, 2.47, 7.016], [1.971, 8.284, 1.071], [2.855, 10.524, 10.564], [0.84, 7.967, 9.139], [4.071, 7.695, 9.947], [8.806, 10.657, 2.613], [8.336, 9.509, 10.813], [1.429, 2.375, 0.318], [8.172, 4.412, 9.34], [2.064, 2.502, 6.175], [5.566, 1.631, 3.845], [5.657, 8.021, 7.687], [4.968, 5.217, 9.057], [0.849, 5.782, 2.181], [7.816, 7.475, 2.267], [0.832, 2.749, 2.984], [8.732, 4.668, 1.246], [6.95, 5.222, 6.837], [3.405, 2.425, 8.871], [5.432, 3.164, 6.359], [0.3, 4.971, 10.42], [6.648, 3.886, 3.81], [6.833, 2.001, 1.449], [3.392, 10.156, 2.31], [4.963, 9.062, 5.058], [8.632, 7.457, 8.798], [9.78, 2.082, 1.222], [8.715, 1.351, 9.778], [4.112, 1.948, 1.15], [6.394, 6.449, 4.243], [4.586, 7.387, 1.772], [6.565, 10.357, 8.583], [0.776, 0.054, 2.156], [5.993, 10.052, 2.851], [1.168, 10.502, 7.276], [0.221, 2.643, 8.822], [5.554, 10.047, 0.106], [10.008, 5.158, 7.096], [6.868, 0.33, 6.198], [4.017, 0.51, 5.988], [0.056, 7.718, 5.859], [4.002, 10.403, 8.358], [2.733, 8.11, 7.358], [10.839, 0.284, 4.908], [6.295, 2.198, 9.193], [10.705, 8.389, 3.227], [2.288, 5.581, 8.475], [1.06, 5.069, 5.196], [10.118, 7.532, 0.284], [3.88, 6.128, 6.075], [2.392, 9.719, 4.704], [2.858, 1.383, 3.76], [9.474, 5.545, 4.11], [5.861, 4.505, 1.106], [9.273, 10.04, 7.757], [2.936, 5.511, 0.499], [6.687, 6.868, 10.679]], "Sn": [[3.891, 9.021, 0.654], [1.182, 6.667, 0.16], [5.336, 3.057, 2.427], [2.171, 9.632, 8.751], [2.334, 1.297, 1.766], [10.643, 1.406, 10.321], [5.364, 9.933, 6.929], [9.832, 8.975, 9.431], [10.126, 1.232, 3.203], [4.484, 10.838, 4.017], [4.075, 6.69, 8.006], [4.915, 5.958, 0.102], [7.921, 0.799, 7.977], [1.653, 9.173, 2.925], [0.307, 6.595, 4.08], [1.877, 0.585, 5.653]], "Zn": [[9.548, 3.593, 8.174], [8.367, 6.234, 7.326], [3.264, 7.944, 5.404], [6.29, 3.923, 8.139], [10.469, 9.621, 6.233], [9.91, 4.1, 5.349], [3.071, 5.974, 2.499], [3.886, 2.317, 7.032]]}}, "structure_relaxed_by_dft": {"cubic_cell_side_angstrom": 10.832, "positions_angstrom": {"In": [[2.023, 3.785, 9.565], [7.054, 2.223, 5.223], [4.683, 1.054, 9.853], [6.027, 8.106, 3.271], [0.951, 6.232, 7.078], [7.707, 5.467, 2.936], [7.707, 3.016, 10.776], [2.229, 3.488, 4.32], [9.248, 8.752, 1.794], [5.467, 5.022, 5.355], [8.628, 6.064, 10.483], [10.72, 4.02, 1.556], [7.113, 0.015, 1.343], [6.661, 8.573, 9.527]], "O": [[0.371, 10.39, 9.936], [2.309, 7.336, 3.746], [8.977, 2.464, 4.33], [3.843, 4.319, 3.311], [8.373, 2.465, 7.006], [1.973, 8.283, 1.064], [2.882, 10.604, 10.663], [0.875, 7.973, 9.155], [4.001, 7.678, 9.932], [8.803, 10.631, 2.583], [8.349, 9.516, 10.757], [1.455, 2.404, 0.435], [8.207, 4.393, 9.303], [2.036, 2.514, 6.136], [5.491, 1.65, 3.857], [5.635, 8.047, 7.697], [4.946, 5.209, 9.049], [0.892, 5.798, 2.165], [7.766, 7.484, 2.256], [0.557, 2.887, 3.205], [8.708, 4.674, 1.235], [6.872, 5.296, 6.867], [3.397, 2.415, 8.9], [5.405, 3.161, 6.377], [0.284, 4.971, 10.426], [6.623, 3.887, 3.82], [6.864, 2.014, 1.475], [3.418, 10.062, 2.339], [4.931, 9.061, 5.078], [8.653, 7.444, 8.757], [9.754, 2.094, 1.195], [8.768, 1.355, 9.722], [4.207, 1.919, 1.095], [6.366, 6.452, 4.247], [4.583, 7.342, 1.766], [6.5, 10.408, 8.606], [0.777, 0.051, 2.129], [5.98, 10.066, 2.893], [1.138, 10.485, 7.254], [0.317, 2.672, 8.836], [5.573, 9.981, 0.129], [9.992, 5.059, 6.986], [6.83, 0.303, 6.196], [3.962, 0.531, 6.008], [0.042, 7.659, 5.857], [3.956, 10.398, 8.411], [2.747, 8.13, 7.336], [10.791, 0.256, 4.883], [6.336, 2.226, 9.211], [10.655, 8.365, 3.234], [2.275, 5.586, 8.475], [1.135, 5.093, 5.162], [10.11, 7.524, 0.283], [3.851, 6.11, 6.076], [2.377, 9.745, 4.689], [2.791, 1.4, 3.618], [9.481, 5.468, 4.013], [5.877, 4.529, 1.131], [9.242, 10.007, 7.744], [2.93, 5.456, 0.45], [6.683, 6.857, 10.62]], "Sn": [[3.907, 8.979, 0.659], [1.196, 6.67, 0.133], [5.337, 3.058, 2.417], [2.142, 9.613, 8.727], [2.467, 1.073, 1.565], [10.679, 1.436, 10.315], [5.305, 9.939, 6.943], [9.848, 8.96, 9.415], [10.094, 1.236, 3.188], [4.432, 0.001, 4.035], [4.069, 6.692, 7.995], [4.919, 5.946, 0.105], [7.916, 0.792, 7.959], [1.619, 9.154, 2.93], [0.303, 6.568, 4.05], [1.822, 0.602, 5.64]], "Zn": [[9.588, 3.542, 8.142], [8.401, 6.172, 7.301], [3.246, 7.938, 5.395], [6.314, 3.935, 8.148], [10.438, 9.562, 6.21], [9.859, 3.986, 5.235], [3.065, 5.962, 2.497], [3.83, 2.357, 7.047]]}}, "run_times": ["r²SCAN response to a field in our DFT code, 4 runs (99 to 104 atoms): 28 to 31 s each on one H100."]}